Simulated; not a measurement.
{"formula": "Ti5AuGa2", "space_group": "I4/mcm", "property": "magnetic ordering temperature, exchange couplings and magnons", "method": {"name": "r²SCAN linear response, with a classical Monte Carlo", "program": "The DFT code and UppASD 6.0.2"}, "notes": ["The spins are turned slightly, with all the electrons free to relax, and the energy is mapped on E = −Σ J e·e over pairs of unit vectors, so a positive J favours parallel spins.", "The model leaves out anisotropy, which can hold a collinear order against a small gain.", "The Curie–Weiss temperature is much rougher than an ordering temperature, and can have the wrong sign where couplings compete.", "A coupling's neighbours are the number of such pairs that an atom of its first site has, on average.", "An element's sites are numbered as they come in the structure.", "The values leave out spin–orbit coupling.", "The remaining notes are on the crystal's structure and ground state.", "r²SCAN can give a metal moments that are too large, or that the real one lacks, and can choose the wrong order."], "caution": "Some of these results are doubtful; see the notes after them.", "values": {"neel_temperature_K": null, "mean_field_temperature_K": null, "curie_weiss_temperature_K": 552, "model_keeps_the_order": false, "magnon_bandwidth_meV": null, "mean_spins_with_what_they_induce_μB": {"Ti2": 1.85}, "chief_couplings": [{"pair": "Ti2–Ti2", "distance_Å": 2.75, "neighbours": 1, "spins": "parallel", "J_meV": 46.4}, {"pair": "Ti2–Ti2", "distance_Å": 3.02, "neighbours": 1, "spins": "parallel", "J_meV": 2.5}, {"pair": "Ti2–Ti2", "distance_Å": 3.02, "neighbours": 1, "spins": "opposed", "J_meV": -1.3}, {"pair": "Ti2–Ti2", "distance_Å": 3.1, "neighbours": 1, "spins": "opposed", "J_meV": -9.7}, {"pair": "Ti2–Ti2", "distance_Å": 3.49, "neighbours": 1, "spins": "opposed", "J_meV": -10.2}, {"pair": "Ti2–Ti2", "distance_Å": 3.69, "neighbours": 2, "spins": "parallel", "J_meV": 3.5}, {"pair": "Ti2–Ti2", "distance_Å": 3.69, "neighbours": 2, "spins": "opposed", "J_meV": -1.2}, {"pair": "Ti2–Ti2", "distance_Å": 4.67, "neighbours": 1, "spins": "parallel", "J_meV": 6.9}, {"pair": "Ti2–Ti2", "distance_Å": 5.08, "neighbours": 4, "spins": "half opposed", "J_meV": 6.7}, {"pair": "Ti2–Ti2", "distance_Å": 6.28, "neighbours": 2, "spins": "parallel", "J_meV": 8.7}]}, "structure": {"cell": {"a": 6.935, "c": 11.14}, "sites": [["Ti", "4c", 0, 0, 0], ["Ti", "16l", 0.1582, 0.6582, 0.1567], ["Au", "4a", 0, 0, 0.25], ["Ga", "8h", 0.362, 0.862, 0]], "relaxed_in": "r²SCAN", "starting_structure": "a calculated one from the Alexandria database"}, "ground_state": {"method": "r²SCAN", "program": "dft", "energy_above_hull_meV_per_atom": 68, "magnetic_order": "antiferromagnetic"}, "notes_on_the_results": {"notes": ["With all its spins parallel, the crystal lies 6.8 meV per spin above this order in r²SCAN, which is far more than in the model. So its spins don't follow the model, and none of these values can be relied on.", "In this calculation it is a metal.", "All of one atom's couplings add up to: Ti2 +101 meV. In such a sum each counts as positive where it favours this order. The model fades them out between 12 and 24 Å, and each sum is of the faded ones, though the chief couplings are given whole. Pairs that the crystal's symmetry relates have different couplings in this order, which no Heisenberg model on a rigid lattice would give. The couplings are therefore averaged, and then add up to: Ti2 +84.8 meV. In the model, parallel spins lie 29 meV per spin below this order, with the structure held.", "Cooled in UppASD, the model ends in another collinear order, 29 meV per spin below this order. That gain is 40.5% of the cooled state's energy. In that state the Ti2–Ti2 pairs at 3.49 Å that are opposed in this order have a mean cosine of +1.00, and the Ti2–Ti2 pairs at 5.08 Å that are opposed in this order have a mean cosine of +1.00. That is for the averaged couplings. With those that were calculated, a small turn lowers this order's energy markedly, so a canted state or another order may lie lower.", "In a classical Monte Carlo (UppASD) the cooled state orders at 459 K, against 552 K in mean field. Since that state isn't the collinear order that was calculated, neither of its temperatures is given as a value. Couplings from small turns may not hold so far from the calculated order, so they suggest only that turning some spins would lower it.", "The response is on a k-mesh of 343 points, with a smearing of 0.1 eV.", "A metal's distant couplings converge slowly. In our test on 142 metals of up to 16 atoms, by the force theorem, a k-mesh 1.5 times as fine, with the couplings faded out by 36 Å, changed the mean-field temperature by a median 1%. It changed those stiffnesses and magnon speeds that we would give as values by a median 3%, and one in ten by over 14%, and it reversed the order's stability against small turns in 9 of the metals.", "The remaining notes are on the crystal's structure and ground state.", "In its magnetic order, a distortion strains the crystal by up to 0.2%, which is averaged out in the structure that is given."]}, "run_times": {"this_property": ["r²SCAN single point (16 atoms, 72 k-points, spin-polarised, light settings): 8 s on 16 vCPUs (AMD EPYC).", "r²SCAN single point with exchange couplings (16 atoms, 7×7×7 k-mesh, spin-polarised): 59 min on 16 vCPUs (Intel Xeon).", "UppASD, classical Heisenberg Monte Carlo temperature scan with the model's ground state (8 spins and 6,828 couplings per cell, supercells of some thousands of spins): 8.8 min on 4 vCPUs (AMD EPYC).", "Together these used 16 vCPU-hours."]}}